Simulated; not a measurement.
{"formula": "V2NiRh5", "space_group": "I4/mmm", "property": "magnetic ground state among collinear orders", "method": {"name": "r²SCAN", "program": "dft", "known_error": "On metals of V to Ni other than oxides and halides in our tests, it told rightly whether a magnet has a net moment or is an antiferromagnet in 82 of 96, made strong magnets' net moments 14% too large on average, and gave moments to 13 of 22 that have no magnetic order. Its competing phases and elements may have used any of our builds. Put on one zero, their energies agreed within 0.13 meV per atom in nine of ten, but about one magnetic run in fifty ended in another state."}, "notes": ["The moments are spins alone, and a site's is that within a sphere whose radius is about 0.4 of its atom's shortest bond.", "A label such as Rh1 counts that element's sites, in the structure's order.", "The polarisation is averaged over about 0.1 eV.", "Moments that are too large can reverse the polarisation's sign, as they do in iron.", "In our tests r²SCAN made most magnetic metals' net moments too large, a few by over half. A weak moment can be several times too large, and even a large one may not be real."], "caution": "Some of these results are doubtful; see the notes after them.", "structure": {"cell": {"a": 5.338, "c": 7.356}, "sites": [["V", "4c", 0, 0.5, 0], ["Ni", "2a", 0, 0, 0], ["Rh", "2b", 0, 0, 0.5], ["Rh", "8f", 0.25, 0.25, 0.25]], "relaxed_in": "r²SCAN", "starting_structure": "a calculated one from the Alexandria database"}, "values": {"magnetic_order": "ferromagnetic", "kind_of_order_is_decided_in_this_method": true, "net_moment_μB_per_formula_unit": 0.72, "magnetisation_T": 0.081, "site_moments_μB": {"V": -0.18, "Ni": 0.52, "Rh1": 0.06, "Rh2": 0.15}, "spin_polarisation_at_fermi_level_percent": 1, "list_of_orders": [{"order": "parallel spins", "energy_meV_per_magnetic_atom": 0}, {"order": "spins opposed in all of the Ni–Ni pairs at 5.27 Å (no moment on V)", "energy_meV_per_magnetic_atom": 12.5}, {"order": "no moments", "energy_meV_per_magnetic_atom": 19.6}]}, "ground_state": {"method": "r²SCAN", "program": "dft", "energy_above_hull_meV_per_atom": 26}, "notes_on_the_results": {"notes": ["By their coarse meshes of k-points, the list's energies can be several meV off.", "This is the lowest state found from nine collinear starts. The list's distances and energies, per Ni, are from rougher runs with fewer k-points, on the structure relaxed from parallel spins. With the two compared states relaxed and with the full k-points, the best other state lies 11.0 meV per Ni higher."]}}